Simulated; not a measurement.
{"formula": "C12H9BrN2O2S", "space_group": "P-1", "property": "band gap", "method": {"name": "HSE06, without phonons or spin–orbit coupling, but for the values that name the coupling", "program": "dft", "known_error": ""}, "notes": ["Coordinates of k are in the reciprocal axes of the conventional cell."], "structure": {"cell": {"a": 7.267, "b": 7.972, "c": 10.074, "alpha": 99.19, "beta": 88.73, "gamma": 91.43}, "sites": [["C", "2i", 0.0018, 0.1367, 0.3813], ["C", "2i", 0.0226, 0.1821, 0.1484], ["C", "2i", 0.0447, 0.5907, 0.3187], ["C", "2i", 0.0499, 0.743, 0.0839], ["C", "2i", 0.0804, 0.8543, 0.7393], ["C", "2i", 0.1034, 0.3536, 0.8827], ["C", "2i", 0.1058, 0.4243, 0.765], ["C", "2i", 0.1911, 0.1629, 0.3965], ["C", "2i", 0.1947, 0.6872, 0.2851], ["C", "2i", 0.1976, 0.7663, 0.1729], ["C", "2i", 0.2137, 0.2052, 0.165], ["C", "2i", 0.2963, 0.1972, 0.2875], ["H", "2i", 0.046, 0.5265, 0.4053], ["H", "2i", 0.0837, 0.8885, 0.5345], ["H", "2i", 0.2061, 0.8585, 0.9575], ["H", "2i", 0.2279, 0.8741, 0.7492], ["H", "2i", 0.2262, 0.4985, 0.7423], ["H", "2i", 0.2543, 0.1565, 0.4918], ["H", "2i", 0.3349, 0.4931, 0.9582], ["H", "2i", 0.317, 0.8407, 0.1496], ["H", "2i", 0.4437, 0.219, 0.2951], ["O", "2i", 0.3557, 0.0889, 0.9312], ["O", "2i", 0.471, 0.6858, 0.919], ["N", "2i", 0.0762, 0.8115, 0.9661], ["N", "2i", 0.2511, 0.3922, 0.9716], ["S", "2i", 0.355, 0.2413, 0.0302], ["Br", "2i", 0.4075, 0.7058, 0.3938]], "relaxed_in": "r²SCAN+rVV10", "starting_structure": "a measured one from the Crystallography Open Database"}, "values": {"band_gap_eV": 3.4, "gap_type": "indirect", "valence_top_at": "zone-boundary point k = (0, 0.5, 0)", "conduction_bottom_at": "zone-boundary point k = (0.5, −0.5, 0.5)", "least_direct_gap_eV": 3.52, "least_direct_gap_at": "zone-boundary point k = (0.5, −0.5, 0.5)", "band_gap_with_spin_orbit_eV": 3.4}, "ground_state": {"method": "r²SCAN+rVV10", "program": "dft", "energy_above_hull_meV_per_atom": 297, "band_gap_eV": 2.7, "magnetic_order": "none"}, "notes_on_the_results": {"notes": ["Spin–orbit coupling doesn't change the gap in r²SCAN on this structure, and so is taken not to change HSE06's.", "The remaining notes are on the crystal's structure and ground state.", "Its volume ends 6% smaller than in the measured structure from which it began. The calculation leaves out thermal and zero-point expansion."]}, "run_times": {"this_property": ["HSE06 single point with band energies (54 atoms, 18 k-points, bands at 8 k-points): 61 s on 32 vCPUs (Intel Xeon).", "r²SCAN single point, 2 runs (54 atoms): 12 s (18 k-points) and 26 s (72 k-points) on 16 vCPUs (Intel Xeon).", "r²SCAN single point with band energies, 2 runs (54 atoms, 18 k-points): 18 s (bands at 68 k-points) and 20 s (bands at 81 k-points) on 16 vCPUs (AMD EPYC).", "r²SCAN+SOC single point with band energies (54 atoms, 18 k-points, with a search for the band edges over many further k-points): 18 s on 16 vCPUs (AMD EPYC).", "Together these used 58 vCPU-minutes.", "Of these, the runs added for a study of the band edges with spin–orbit coupling (methods run: r²SCAN, r²SCAN+SOC) used 25 vCPU-minutes.", "A calculation may also rest on runs that weren't added for it."]}}